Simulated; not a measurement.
{"formula": "Zr2NbZn6", "space_group": "P6/mmm", "property": "orbital make-up of the electronic states", "method": {"name": "r²SCAN, with Löwdin's projections of the states", "program": "our DFT code", "known_error": "In our tests on 61 crystals, our DFT code and VASP agreed within 0.05 eV on a centre and 1 point on a share nine times in ten, but another choice of orbitals often changes a share by 10 to 60% of itself, and typically moves a centre by 0.1 eV, or by 0.3 for an early metal's d and 0.7 for a metal's p."}, "notes": ["Our DFT code projects the states on free atoms' orbitals, made orthogonal by Löwdin's method, and our own script averages over energy, so counts and shares are approximate.", "A shell's centre is the mean energy of the middle 80% of its filled states, over all its element's atoms, and its marks are the means around their 10% and 90% points. Its count includes its share of the bonds, so a formally empty shell has one too.", "In our tests against measurement (in arXiv:1505.05245 and arXiv:2007.11150), r²SCAN put the d states of Zn and Cd 1.6 to 3.2 eV too high.", "Energies are from the Fermi level, and states are counted down to −17 eV. A shell may have gaps between its marks, so its centre is a mean and needn't be a level. Weight in a distant band can pull a mark far out, and the centre too.", "Densities of states are of both spins, and are converged to about 5%, except beside narrow peaks and in dips. Those at the Fermi level are averaged over about 0.1 eV, so beside a steep edge they take in its tail.", "The rest of the states lies in shells that aren't named, such as most elements' outer s, or in no orbital, as between the atoms. Most metals' empty p shells aren't projected on, so their neighbours' counts and shares take in part of that weight."], "structure": {"cell": {"a": 7.388, "c": 3.118}, "sites": [["Zr", "2c", "1/3", "2/3", 0], ["Nb", "1a", 0, 0, 0], ["Zn", "6k", 0.3297, 0, 0.5]], "relaxed_in": "r²SCAN", "starting_structure": "a calculated one from the Alexandria database"}, "values": {"filled_shells": {"Zr 4d": {"electrons_per_atom": 3.6, "centre_eV": -1.76, "lower_mark_eV": -5.6, "upper_mark_eV": -0.2}, "Nb 4d": {"electrons_per_atom": 4.9, "centre_eV": -1.73, "lower_mark_eV": -5.3, "upper_mark_eV": -0.4}, "Zn 3d": {"electrons_per_atom": 9.9, "centre_eV": -7.21, "lower_mark_eV": -7.7, "upper_mark_eV": -6.7}}, "states_at_the_fermi_level_per_eV_per_atom": 0.7, "mean_states_per_eV_per_atom_in_ranges_from_the_fermi_level": {"−1.5 to 0 eV": 0.72, "−0.3 to 0 eV": 0.8, "0 to 0.3 eV": 0.47, "0 to 1.5 eV": 0.46}, "shares_at_the_fermi_level_percent": {"Zr 4d": 56, "Nb 4d": 21, "Zn 3d": 2, "the rest": 20}, "states_at_the_fermi_level_per_eV_per_atom_of_its_element": {"Zr 4d": 1.79, "Nb 4d": 1.34, "Zn 3d": 0.024}}, "ground_state": {"method": "r²SCAN", "program": "our DFT code", "energy_above_hull_meV_per_atom": 78, "magnetic_order": "none"}, "notes_on_the_results": {"notes": ["Within 1.5 eV of the Fermi level the density of states, per eV and atom and averaged over about 0.1 eV, is highest (0.91) at −0.65 eV. It stays above half of that from −1.93 to +0.18 eV, which reaches beyond those 1.5 eV. Within 1.5 eV of the Fermi level it is lowest (0.28) at +0.70 eV."]}, "run_times": {"this_property": ["Our DFT code, r²SCAN single point with density of states (9 atoms, 396 k-points, 2,541-point k-mesh for the density of states): 17 s on 16 vCPUs (AMD EPYC)."]}}